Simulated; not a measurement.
{"material": "Fm-3m NbN(100) on P4₂/ncm AuBr(001)", "family": "metals on semiconductors and insulators", "design": {"substrate": "AuBr", "film": "NbN", "fit": 1}, "method": "One abrupt interface between two stoichiometric slabs in vacuum, at 0 K, with the film strained to the substrate. Indices are on the axes of each space group's standard setting. Each crystal was relaxed beforehand in r²SCAN+rVV10 in VASP. The learned potential PET-MAD ranked its faces and endings, and with D3 chose the arrangement, and but for magnetic metals and some other magnets set the film's thinning and inner displacements and each slab's far face, which DFT holds as they are. r²SCAN+rVV10 in our DFT code (PAW, 480 eV, dipole correction) relaxed up to 6 Å on each side of the interface, and the same atoms of each slab alone, for up to three pairs of endings. The values are those of the pair with the highest work of separation less the cost of its two cuts, which is the potential's less what the bare slabs gain in DFT. Band edges are those of the unstrained bulk crystals in HSE06, plus any spin–orbit shift from r²SCAN in VASP, lined up by the atoms' potentials in each slab's middle, and followed to the interface along any field there.", "check_against_measurements": {"summary": "The barriers were compared with published measurements on 249 pairs, whatever face was measured and with a pair's two barriers related by its measured gap, and were 0.45 eV off for electrons and 0.53 for holes (root mean square), with the largest misses on wide gaps. Their differences between two substrates under one metal beat predicting none, though for electrons only narrowly without the gaps of over 5 eV, but those between two metals on one substrate didn't: they were 0.44 eV off against 0.38, though 70% of those measured at 0.2 eV or more had the right sign. The works were compared with those of 62 pairs, mostly from liquid drops on ceramics or glass and then raised by 28% (the median by which the solid metals' calculated surface energies exceed their liquids' measured surface tensions), and were 0.76 J/m² too high on average, most of all on nitrides, SiC and diamond, and their differences were worse than predicting none (1.04 against 0.54 J/m²). The dipole is unchecked. Where two metals' barriers were calculated to differ by 0.65 eV or more, the measured difference was typically a third of that, so a ranking of metals is the calculation's, and may not hold in real contacts. The 25 electron barriers that were calculated at 0.6 eV or less, with 1.5 eV or more for holes, were 0.5 eV too low on average. About a fifth of the library was added after this comparison: most of its magnets, ordered alloys and semimetals, every crystal of over 24 atoms, and those with Pr, Nd or a noble gas. Eleven electron barriers with those metals, seven of them Cr's, were then 0.77 eV off, or 0.43 without Cr on BN, which was 2.2 eV too low. Three more were stopped unfinished.", "properties": {"electron barrier": {"bar": "missed, with an error in a change of substrate of 0.63 eV, against a bar of 0.40 and 1.31 for predicting no change", "least_change_taken_as_resolved": "0.65 eV"}, "hole barrier": {"bar": "missed, with an error in a change of substrate of 0.80 eV, against a bar of 0.40 and 1.71 for predicting no change", "least_change_taken_as_resolved": "0.8 eV"}}, "failed": {"a barrier's change between two metals on one substrate": "an error of 0.44 eV, against a bar of 0.40 and 0.38 for predicting no change", "work of separation": "an error in a change of 1.04 J/m², against a bar of 0.45 and 0.54 for predicting no change"}}, "known_limit": "Against measurements of liquid metals on crystals with a gap, this method's works of separation did worse than predicting no change. They are those of ideal, clean faces, and can be many times the measured ones, above all on diamond, SiC and nitrides.", "warnings": ["Nothing tests how far the two crystals would react in time, or whether this interface could be grown. Other faces, endings or oxygen contents can give very different values."], "caution": "Some of these results are doubtful; see the notes after them.", "substrate": {"formula": "AuBr", "space_group": "P4_2/ncm", "lattice_lengths_A": [4.184, 4.184, 12.564], "face": "(001)", "cells_in_the_ending": 1, "outer_planes_before_relaxing": "Br, Au₂ at 2.0 Å", "on_the_relaxed_bare_face": "each element's outermost atom lies at a depth of 0.0 Å for Br and 2.0 Å for Au", "hse06_gap_eV": 2.5, "r2scan_rvv10_gap_without_spin_orbit_coupling_eV": 1.82, "spin_orbit_coupling_included": true, "bare_ionisation_energy_eV": 5.8, "bare_electron_affinity_eV": 3.3}, "film": {"formula": "NbN", "space_group": "Fm-3m", "lattice_lengths_A": [4.404, 4.404, 4.404], "face": "(100)", "cells_in_the_ending": 1, "outer_planes_before_relaxing": "NbN, NbN at 2.2 Å", "on_the_relaxed_bare_face": "each element's outermost atom lies at a depth of 0.0 Å for N and 0.3 Å for Nb", "note": "The lattice lengths are the unstrained crystal's, and the bare levels the strained film's.", "bare_work_function_eV": 3.23}, "fit": "9 cells of NbN(100) on 5 of AuBr(001), with [01-1] along [120], in 87.5 Å² and 168 atoms; the film is strained by +0.1% and +0.1% in the plane and +0.2% along its normal", "values": {"electron_barrier_eV": 1.71, "hole_barrier_eV": 0.79, "work_of_separation_J_per_m2": 0.71, "shortest_distance_across_A": 2.54, "interface_dipole_eV": -1.78}, "standard_errors": {}, "definitions": {"electron_barrier_eV": "The substrate's conduction edge less the Fermi level.", "hole_barrier_eV": "The Fermi level less the substrate's valence edge.", "work_of_separation_J_per_m2": "The energy to part the interface into two relaxed slabs, with the film still strained.", "shortest_distance_across_A": "The shortest distance between an atom of the substrate and one of the film.", "interface_dipole_eV": "How far joining raises the film's levels against the substrate's, from where a common vacuum level puts them."}, "search": ["the learned potential PET-MAD, with D3's dispersion, relaxed 32 placings, and has a work of separation of 0.52 J/m² for this one", "AuBr ends, before relaxing and in one cell of its face, in Br, Au₂ at 2.0 Å", "NbN ends, before relaxing and in one cell of its face, in NbN, NbN at 2.2 Å"], "other_endings": [], "bonding": "shortest distance across 2.54 Å (Nb–Br, the film's atom first); contacts within 1.17 times their covalent radii and 0.7 Å of both atoms' shortest: Nb–Br 4.6 per nm² at 2.54–3.03 Å", "structure": {"cell_A": [[4.184, 8.367, 0.0], [-8.367, 4.184, 0.0], [0.0, 0.0, 44.8]], "symbols": "Br Au Au Br Br Au Au Br Br Au Au Br Br Au Au Br Br Au Au Br Br Au Au Br Br Au Au Br Br Au Au Br Br Au Au Br Br Au Au Br Br Au Au Br Br Au Au Br Br Au Au Br Br Au Au Br Br Au Au Br Nb N Nb N Nb N Nb N Nb N Nb N Nb N Nb N Nb N Nb N Nb N Nb N Nb N Nb N Nb N Nb N Nb N Nb N Nb N Nb N Nb N Nb N Nb N Nb N Nb N Nb N Nb N Nb N Nb N Nb N Nb N Nb N Nb N Nb N Nb N Nb N Nb N Nb N Nb N Nb N Nb N Nb N Nb N Nb N Nb N Nb N Nb N Nb N Nb N Nb N Nb N Nb N Nb N Nb N", "substrate_atoms": 60, "positions_from_the_learned_potential_A": [[-4.18, 6.27, 7.11], [-3.14, 5.22, 9.1], [-1.04, 7.31, 9.1], [-2.09, 4.18, 11.08], [-4.18, 6.28, 13.39], [-1.05, 5.23, 15.37], [-3.14, 7.32, 15.37], [-2.09, 4.18, 17.36], [-4.22, 6.33, 19.58], [-3.13, 5.25, 21.53], [-1.03, 7.34, 21.66], [-2.07, 4.2, 23.53], [-4.18, 10.46, 7.11], [-3.14, 9.41, 9.1], [-5.23, 3.13, 9.1], [-2.09, 8.36, 11.08], [-4.18, 10.46, 13.39], [-1.05, 9.41, 15.37], [-3.14, 11.5, 15.37], [-2.09, 8.37, 17.36], [-4.18, 10.45, 19.66], [-3.09, 9.45, 21.65], [-5.28, 3.24, 21.64], [-1.99, 8.49, 23.73], [0.0, 2.09, 7.11], [-7.32, 5.22, 9.1], [-5.23, 7.31, 9.1], [-6.27, 4.18, 11.08], [0.0, 2.09, 13.39], [-5.23, 5.23, 15.37], [1.05, 3.14, 15.37], [-6.28, 4.18, 17.36], [0.03, 2.02, 19.58], [-7.37, 5.23, 21.64], [-5.19, 7.31, 21.64], [-6.45, 4.28, 23.78], [0.0, 6.27, 7.11], [1.05, 5.22, 9.1], [3.14, 7.31, 9.1], [-6.27, 8.36, 11.08], [0.0, 6.28, 13.39], [-5.23, 9.41, 15.37], [1.05, 7.32, 15.37], [2.09, 4.18, 17.36], [-0.01, 6.25, 19.69], [1.11, 5.12, 21.62], [3.09, 7.28, 21.64], [-6.12, 8.25, 23.78], [0.0, 10.46, 7.11], [1.05, 9.41, 9.1], [-1.04, 3.13, 9.1], [2.09, 8.36, 11.08], [-4.18, 2.09, 13.39], [-1.05, 1.05, 15.37], [-3.14, 3.14, 15.37], [2.09, 8.37, 17.36], [-4.18, 2.13, 19.69], [1.02, 9.42, 21.66], [-1.04, 3.12, 21.52], [1.97, 8.24, 23.71], [0.51, 9.61, 37.42], [-1.58, 8.92, 37.69], [-1.58, 8.92, 35.5], [0.51, 9.62, 35.31], [0.51, 9.61, 33.15], [-1.58, 8.91, 33.15], [-1.33, 8.91, 30.99], [0.7, 9.87, 30.94], [0.62, 9.63, 28.67], [-1.5, 9.2, 28.79], [-1.48, 8.97, 26.67], [0.65, 9.77, 26.49], [-2.28, 4.04, 37.42], [-4.37, 3.34, 37.69], [-4.37, 3.34, 35.5], [-2.27, 4.04, 35.31], [-2.28, 4.03, 33.15], [-4.37, 3.34, 33.15], [-4.26, 3.58, 31.03], [-2.14, 4.27, 30.93], [-2.11, 4.11, 28.68], [-4.2, 3.37, 28.82], [-4.14, 3.51, 26.73], [-2.12, 4.21, 26.49], [-0.88, 6.83, 37.42], [-2.97, 6.13, 37.69], [-2.97, 6.13, 35.5], [-0.88, 6.83, 35.31], [-0.89, 6.82, 33.15], [-2.98, 6.13, 33.15], [-2.77, 6.4, 31.03], [-0.62, 6.8, 30.95], [-0.83, 7.08, 28.72], [-2.88, 6.18, 28.83], [-2.85, 6.27, 26.73], [-0.72, 6.95, 26.52], [3.3, 8.22, 37.42], [1.21, 7.52, 37.69], [1.21, 7.53, 35.5], [3.3, 8.22, 35.31], [3.3, 8.22, 33.15], [1.21, 7.52, 33.15], [1.32, 7.76, 31.03], [3.44, 8.46, 30.93], [3.46, 8.29, 28.66], [1.36, 7.56, 28.8], [1.45, 7.75, 26.68], [3.5, 8.4, 26.48], [0.51, 2.64, 37.42], [-1.58, 1.94, 37.69], [-1.58, 1.95, 35.5], [0.51, 2.65, 35.31], [0.51, 2.64, 33.15], [-1.58, 1.94, 33.15], [-1.38, 2.21, 31.04], [0.77, 2.61, 30.95], [0.59, 2.9, 28.72], [-1.46, 2.0, 28.83], [-1.44, 2.14, 26.72], [0.66, 2.77, 26.52], [1.9, 5.43, 37.42], [-0.19, 4.73, 37.69], [-0.18, 4.74, 35.5], [1.91, 5.43, 35.31], [1.9, 5.43, 33.15], [-0.19, 4.73, 33.15], [0.07, 4.73, 30.99], [2.09, 5.69, 30.95], [2.0, 5.44, 28.7], [-0.13, 5.02, 28.8], [-0.05, 4.84, 26.71], [2.02, 5.63, 26.51], [-2.28, 11.01, 37.42], [-4.37, 10.31, 37.69], [-4.37, 10.32, 35.5], [-2.27, 11.01, 35.31], [-2.28, 11.01, 33.15], [-4.37, 10.31, 33.15], [-4.17, 10.58, 31.03], [-2.02, 10.98, 30.96], [-2.21, 11.27, 28.74], [-4.25, 10.36, 28.82], [-4.25, 10.46, 26.74], [-2.1, 11.1, 26.55], [-5.07, 5.43, 37.42], [-7.16, 4.73, 37.69], [-7.16, 4.74, 35.5], [-5.06, 5.43, 35.31], [-5.07, 5.43, 33.15], [-7.16, 4.73, 33.15], [-6.91, 4.73, 30.98], [-4.88, 5.7, 30.95], [-4.98, 5.43, 28.71], [-7.11, 5.02, 28.77], [-6.95, 4.75, 26.67], [-4.92, 5.59, 26.52], [-3.67, 8.22, 37.42], [-5.76, 7.52, 37.69], [-5.76, 7.53, 35.5], [-3.67, 8.22, 35.31], [-3.68, 8.22, 33.15], [-5.77, 7.52, 33.15], [-5.66, 7.76, 31.02], [-3.54, 8.46, 30.93], [-3.48, 8.29, 28.66], [-5.58, 7.55, 28.8], [-5.66, 7.77, 26.68], [-3.57, 8.36, 26.48]], "relaxed_positions_A": [[-4.18, 6.27, 7.11], [-3.14, 5.22, 9.1], [-1.04, 7.31, 9.1], [-2.09, 4.18, 11.08], [-4.18, 6.28, 13.39], [-1.05, 5.23, 15.37], [-3.14, 7.32, 15.37], [-2.09, 4.18, 17.36], [-4.55, 6.29, 20.28], [-3.38, 5.15, 22.11], [-1.52, 7.64, 22.21], [-1.93, 3.98, 23.75], [-4.18, 10.46, 7.11], [-3.14, 9.41, 9.1], [-5.23, 3.13, 9.1], [-2.09, 8.36, 11.08], [-4.18, 10.46, 13.39], [-1.05, 9.41, 15.37], [-3.14, 11.5, 15.37], [-2.09, 8.37, 17.36], [-5.1, 10.08, 20.02], [-3.05, 10.76, 22.86], [-5.3, 3.02, 21.21], [-2.57, 8.65, 24.21], [0.0, 2.09, 7.11], [-7.32, 5.22, 9.1], [-5.23, 7.31, 9.1], [-6.27, 4.18, 11.08], [0.0, 2.09, 13.39], [-5.23, 5.23, 15.37], [1.05, 3.14, 15.37], [-6.28, 4.18, 17.36], [0.1, 2.09, 19.7], [-7.55, 4.42, 21.26], [-5.51, 7.29, 22.32], [-7.41, 5.17, 24.36], [0.0, 6.27, 7.11], [1.05, 5.22, 9.1], [3.14, 7.31, 9.1], [-6.27, 8.36, 11.08], [0.0, 6.28, 13.39], [-5.23, 9.41, 15.37], [1.05, 7.32, 15.37], [2.09, 4.18, 17.36], [-0.72, 6.52, 20.21], [1.06, 4.83, 21.11], [2.61, 7.13, 22.05], [-6.25, 8.62, 24.26], [0.0, 10.46, 7.11], [1.05, 9.41, 9.1], [-1.04, 3.13, 9.1], [2.09, 8.36, 11.08], [-4.18, 2.09, 13.39], [-1.05, 1.05, 15.37], [-3.14, 3.14, 15.37], [2.09, 8.37, 17.36], [-3.62, 2.05, 19.62], [0.88, 9.42, 21.86], [-0.9, 2.98, 21.74], [1.53, 8.35, 24.02], [0.14, 10.18, 37.74], [-1.95, 9.48, 38.01], [-1.95, 9.48, 35.81], [0.14, 10.18, 35.63], [0.13, 10.17, 33.47], [-1.96, 9.48, 33.47], [-2.05, 9.31, 31.31], [-0.03, 10.26, 31.2], [0.15, 10.18, 28.96], [-1.93, 9.6, 29.11], [-1.9, 9.36, 26.98], [0.07, 10.23, 26.63], [-2.65, 4.6, 37.74], [-4.74, 3.9, 38.01], [-4.74, 3.9, 35.81], [-2.65, 4.6, 35.63], [-2.65, 4.59, 33.47], [-4.75, 3.9, 33.47], [-4.88, 3.98, 31.35], [-2.66, 4.61, 31.28], [-2.69, 4.61, 28.96], [-4.74, 3.9, 29.12], [-4.67, 3.88, 27.02], [-2.66, 4.62, 26.69], [-1.26, 7.39, 37.74], [-3.35, 6.69, 38.01], [-3.35, 6.69, 35.81], [-1.25, 7.39, 35.63], [-1.26, 7.38, 33.47], [-3.35, 6.69, 33.47], [-3.25, 6.85, 31.34], [-1.1, 7.34, 31.21], [-1.36, 7.44, 28.97], [-3.45, 6.64, 29.15], [-3.28, 6.72, 27.05], [-1.23, 7.3, 26.7], [2.93, 8.78, 37.74], [0.84, 8.08, 38.01], [0.84, 8.09, 35.81], [2.93, 8.78, 35.63], [2.92, 8.78, 33.47], [0.83, 8.08, 33.47], [0.91, 8.29, 31.31], [3.08, 8.8, 31.29], [2.84, 8.73, 29.09], [0.75, 8.04, 29.04], [0.72, 8.19, 26.94], [2.9, 8.79, 26.9], [0.14, 3.2, 37.74], [-1.95, 2.51, 38.01], [-1.95, 2.51, 35.81], [0.14, 3.21, 35.63], [0.13, 3.2, 33.47], [-1.96, 2.5, 33.47], [-2.05, 2.37, 31.33], [0.06, 3.05, 31.22], [0.2, 3.24, 28.97], [-1.9, 2.53, 29.09], [-2.05, 2.48, 27.01], [0.0, 3.21, 26.7], [1.53, 5.99, 37.74], [-0.56, 5.29, 38.01], [-0.56, 5.3, 35.81], [1.54, 6.0, 35.63], [1.53, 5.99, 33.47], [-0.56, 5.29, 33.47], [-0.43, 5.21, 31.34], [1.49, 6.16, 31.22], [1.59, 5.96, 28.99], [-0.58, 5.35, 29.06], [-0.57, 5.22, 26.98], [1.44, 6.04, 26.8], [-2.65, 11.57, 37.74], [-4.74, 10.87, 38.01], [-4.74, 10.88, 35.81], [-2.65, 11.57, 35.63], [-2.65, 11.57, 33.47], [-4.75, 10.87, 33.47], [-4.81, 10.89, 31.34], [-2.69, 11.42, 31.31], [-2.65, 11.69, 29.12], [-4.68, 10.87, 29.16], [-4.89, 10.88, 27.07], [-2.67, 11.59, 27.03], [-5.44, 5.99, 37.74], [-7.53, 5.29, 38.01], [-7.53, 5.3, 35.81], [-5.44, 6.0, 35.63], [-5.44, 5.99, 33.47], [-7.54, 5.29, 33.47], [-7.35, 5.22, 31.25], [-5.36, 6.18, 31.34], [-5.56, 5.95, 29.18], [-7.67, 5.32, 29.06], [-7.5, 5.47, 26.88], [-5.41, 5.98, 26.95], [-4.05, 8.78, 37.74], [-6.14, 8.08, 38.01], [-6.13, 8.09, 35.81], [-4.04, 8.78, 35.63], [-4.05, 8.78, 33.47], [-6.14, 8.08, 33.47], [-6.36, 8.21, 31.34], [-4.23, 8.8, 31.31], [-3.94, 8.76, 29.14], [-6.04, 8.07, 29.15], [-6.27, 8.07, 26.99], [-4.07, 8.81, 26.99]], "largest_force_eV_per_A": 0.065}, "notes_on_the_results": {"warnings": ["The joined cell has rearranged, moving an atom of Au in AuBr by 1.8 Å, and another search could end elsewhere.", "The crystals have begun to react or mix, and the values include that. These atoms have lost at least half of their shortest bonds to their own crystal, and are bonded to the other: 1 Br of AuBr (from Au to Nb).", "The calculated cell of AuBr differs in shape from its measured one by over 5%, so the fit and the strains may not be the real crystal's.", "In the joined cell, through much of the slab of AuBr, some distances between neighbours have changed by about 0.6 Å beyond any strain, so it may no longer have the structure that is named."]}, "run_times": ["structure search with the learned potential PET-MAD and D3 (168 atoms): 358 s on 16 vCPUs (AMD EPYC).", "r²SCAN+rVV10 potentials and edges of a bulk crystal in our DFT code (8 atoms): 5 s on 16 vCPUs (AMD EPYC).", "HSE06 band edges of a bulk crystal in our DFT code (8 atoms): 9 s on 16 vCPUs (AMD EPYC).", "r²SCAN+rVV10 relaxation of a slab in our DFT code, 6 runs (60 to 168 atoms): 18 to 2,672 s each on 16 vCPUs (AMD EPYC, Intel Xeon).", "r²SCAN+rVV10 single point of a slab in our DFT code (168 atoms): 341 s on 60 vCPUs (Intel Xeon).", "r²SCAN+rVV10 single point of a slab in our DFT code, 2 runs (60 to 108 atoms): 55 to 128 s each on 16 vCPUs (AMD EPYC, Intel Xeon)."]}